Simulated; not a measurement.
{"formula": "BaLaAuO3", "space_group": "Cmcm", "property": "Seebeck coefficient against doping and temperature", "of": {"carriers": "electrons"}, "method": {"name": "Boltzmann equation at a constant relaxation time, on HSE06's bands with spin–orbit coupling, as our own script fitted them to its levels and r²SCAN's", "program": "The DFT code and BoltzTraP2 26.3.1", "known_error": "In our only tests with gaps over 1 eV in r²SCAN, on three oxides and TiCoSb, whose gaps reach 2.2 eV, it fell short of all 14 measured coefficients, typically by a third."}, "notes": ["BoltzTraP2 interpolated the bands from 322 k-points that symmetry leaves distinct, and misses further points near the edges by about 1 meV.", "Each mass is that of one parabolic band with as many electrons and the same conductivity or Seebeck coefficient.", "While one sign of carrier conducts, the coefficient depends on how the relaxation time changes with energy, and not on its length. The second set of values has scattering in proportion to the density of states, which in doped crystals missed measurements by more, nearly always falling short, and sometimes had the wrong sign.", "The highest power factor is sought among the dopings of 10¹⁷ to 10²¹ per cm³ that give the coefficient the carriers' own sign, and leave the Fermi level within 0.5 eV of the gap.", "Doping only moves the Fermi level in the static crystal's bands, which is crude at 10²¹ per cm³. Phonon drag and polarons are left out, and whether the crystal can be so doped or so heated isn't calculated.", "The remaining notes are on the crystal's structure and ground state.", "In our tests on compounds of Rh, Ir, Pd, Pt or Au with oxygen or a halogen, the gap in r²SCAN was typically 30 to 50% narrower than HSE06's, which may itself be too wide.", "With spin–orbit coupling a gap in r²SCAN is usually too narrow, so it needn't be nearer the real one than the gap without."], "caution": "Some of these results are doubtful; see the notes after them.", "structure": {"cell": {"a": 3.993, "b": 13.954, "c": 8.786}, "sites": [["Ba", "4c", 0, 0.3153, 0.25], ["La", "4a", 0, 0, 0], ["Au", "4c", 0, 0.6142, 0.25], ["O", "4c", 0, 0.929, 0.25], ["O", "8f", 0, 0.3895, 0.5227]], "relaxed_in": "r²SCAN", "starting_structure": "a calculated one from the Open Quantum Materials Database"}, "values": {"net_doping_per_cm3": [1e+18, 1e+19, 1e+20, 1e+21], "seebeck_coefficient_microvolt_per_K": {"300 K": [-580, -381, -184, -31], "600 K": [-639, -441, -243, -60], "900 K": [-673, -475, -276, -85]}, "seebeck_coefficient_with_scattering_by_density_of_states_microvolt_per_K": {"300 K": [-574, -376, -180, -29], "600 K": [-635, -437, -239, -55], "900 K": [-668, -470, -271, -78]}, "seebeck_coefficient_by_axis_microvolt_per_K": {"a": {"300 K": [-580, -381, -184, -32], "600 K": [-640, -441, -243, -62], "900 K": [-674, -476, -277, -87]}, "b": {"300 K": [-573, -374, -178, -29], "600 K": [-632, -434, -236, -55], "900 K": [-665, -466, -268, -73]}, "c": {"300 K": [-580, -381, -184, -26], "600 K": [-638, -440, -242, -51], "900 K": [-670, -472, -273, -81]}}, "conductivity_over_relaxation_time_1e18_per_ohm_m_s": {"300 K": [0.032, 0.32, 3.2, 30], "600 K": [0.031, 0.31, 3.1, 29], "900 K": [0.03, 0.3, 3.0, 28]}, "conductivity_over_relaxation_time_by_axis_1e18_per_ohm_m_s": {"a": {"300 K": [0.077, 0.77, 7.7, 71], "600 K": [0.075, 0.75, 7.5, 70], "900 K": [0.073, 0.73, 7.3, 68]}, "b": {"300 K": [0.00061, 0.0061, 0.06, 0.49], "600 K": [0.00057, 0.0056, 0.056, 0.48], "900 K": [0.00053, 0.0053, 0.052, 0.45]}, "c": {"300 K": [0.018, 0.18, 1.8, 17], "600 K": [0.018, 0.18, 1.8, 16], "900 K": [0.017, 0.17, 1.7, 15]}}, "fermi_level_above_the_conduction_band_bottom_eV": {"300 K": [-0.12, -0.06, 0.01, 0.22], "600 K": [-0.28, -0.16, -0.03, 0.21], "900 K": [-0.45, -0.27, -0.09, 0.21]}, "conductivity_mass_in_electron_masses": {"300 K": [0.88, 0.88, 0.89, 0.95], "600 K": [0.9, 0.9, 0.91, 0.98], "900 K": [0.93, 0.93, 0.94, 1.0]}, "seebeck_mass_in_electron_masses": {"300 K": [1.9, 1.9, 1.8, 1.0], "600 K": [1.5, 1.5, 1.5, 1.0], "900 K": [1.3, 1.3, 1.3, 1.0]}, "highest_power_factor_over_relaxation_time_1e10_W_per_m_K2_s": {"300 K": 11, "600 K": 21, "900 K": 30}, "doping_at_that_power_factor_per_cm3": {"300 K": 1e+20, "600 K": 2e+20, "900 K": 3e+20}, "seebeck_coefficient_at_that_power_factor_microvolt_per_K": {"300 K": -168, "600 K": -171, "900 K": -171}, "gap_of_these_bands_eV": 3.39}, "ground_state": {"method": "r²SCAN", "program": "dft", "energy_above_hull_meV_per_atom": 70, "magnetic_order": "none"}, "notes_on_the_results": {"notes": ["The bands are r²SCAN's, corrected by a fit to HSE06's own levels at 51 k-points. Near the edges the fit misses a point that is left out of it by about 8 meV, on average.", "The bands have a gap of 3.39 eV, against a gap of 2.56 eV in r²SCAN with spin–orbit coupling. HSE06 places f bands only roughly, so these results would be unreliable if the narrow f bands of La lay near a band edge, which this calculation doesn't tell.", "Within 0.3 eV of their bottom, the conduction bands have minima at the zone-boundary point k = (0.5, 0.5, 0) (one valley). Here k is in the reciprocal axes of the conventional cell. Near the valence band's top the fit misses one of HSE06's own levels by 33 meV. Valleys with a barrier of under 15 meV between them count as one.", "The values without an axis are for grains of all orientations side by side. It can conduct under 5% as well along b as it does at best, so the coefficient there is of little use."]}, "run_times": {"this_property": ["r²SCAN+SOC single point with band energies, 6 runs (12 atoms, 40 k-points): from 18 s (bands at 9 k-points) to 73 s (bands at 92 k-points) on 16 vCPUs (Intel Xeon), summing to 4.2 min.", "Gaussian-process model of a hybrid's correction to the bands, 4 runs: 2 to 3 s each on 4 vCPUs (AMD EPYC), summing to 9 s.", "HSE06+SOC single point with band energies, 3 runs (12 atoms, 20 k-points, light settings): from 1.7 min to 2.9 min (both of those: bands at 12 k-points) on 16 vCPUs (Intel Xeon), summing to 7.2 min.", "BoltzTraP2, band interpolation and Boltzmann transport (12 atoms, 11 bands, 322 irreducible k-points): 6 s on 4 vCPUs (AMD EPYC).", "BoltzTraP2, band interpolation and search for valleys (12 atoms, 11 bands, 322 irreducible k-points): 2 s on 4 vCPUs (AMD EPYC).", "Together these used 3.1 vCPU-hours."]}}